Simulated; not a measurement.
{"formula": "Pb3TcO6", "space_group": "Cmc2_1", "property": "effective masses", "method": {"name": "r²SCAN+rVV10 without spin–orbit coupling or phonons, as the bare bands' conductivity masses, averaged over each edge's carriers at 300 K", "program": "The DFT code and BoltzTraP2 26.3.1", "known_error": "We have no test on magnets or on bands as narrow as its holes', whose masses depend strongly on the functional, and whose real carriers often hop as small polarons."}, "notes": ["A carrier's mass is the harmonic mean over directions.", "The distance to the next band is the least at one k-point, among the states within 0.1 eV of the edge.", "Spin–orbit coupling on its heavy atoms can change the masses markedly.", "The moments are held in their order, which a real crystal may have lost at 300 K. Another order, even of nearly the same energy, can halve or double a heavy mass.", "The remaining notes are on the crystal's structure and ground state.", "Without a U, the gap in r²SCAN+rVV10 of a compound with moments on an open d shell can be several times too narrow.", "r²SCAN+rVV10 can choose the wrong magnetic order, or give one to a crystal that really has none."], "caution": "Some of these results are doubtful; see the notes after them.", "structure": {"cell": {"a": 9.265, "b": 12.756, "c": 5.995}, "sites": [["Pb", "4a", 0, 0.0962, 0], ["Pb", "8b", 0.2022, 0.4124, 0.0217], ["Tc", "4a", 0, 0.2932, 0.544], ["O", "4a", 0, 0.2621, 0.2602], ["O", "4a", 0, 0.4326, 0.5569], ["O", "8b", 0.1503, 0.2349, 0.679], ["O", "8b", 0.1617, 0.0108, 0.2556]], "relaxed_in": "r²SCAN+rVV10", "starting_structure": "a calculated one from the Open Quantum Materials Database"}, "values": {"electron_mass_mₑ": 2.6, "electron_masses_by_direction_mₑ": {"along c": 1.2, "along a": 5.7, "along b": 7.7}, "electron_density_of_states_mass_mₑ": 2.5, "effective_density_of_conduction_states_at_300_K_per_cm3": 9.8e+19, "distance_to_the_next_conduction_band_of_its_spin_eV": 0.0, "hole_mass_mₑ": 7.2, "hole_masses_by_direction_mₑ": {"along a": 3.0, "along b": 15, "along c": 46}, "hole_density_of_states_mass_mₑ": 6.4, "effective_density_of_valence_states_at_300_K_per_cm3": 4.1e+20, "distance_to_the_next_valence_band_of_its_spin_eV": 0.0}, "ground_state": {"method": "r²SCAN+rVV10", "program": "dft", "energy_above_hull_meV_per_atom": 58, "magnetic_order": "antiferromagnetic"}, "notes_on_the_results": {"notes": ["The gap of these bands, 0.25 eV, is well under HSE06's, 1.52, but HSE06 can overstate the gaps of such compounds, so either may be the nearer.", "The real crystal may be a metal, without these band edges.", "The magnetic cell is twice as large as the crystal's primitive cell. That folds the bands, so the next band can be the same one, brought from another wavevector.", "The remaining notes are on the crystal's structure and ground state.", "The ground state's band edges weren't searched for again with spin–orbit coupling, so its gap with that may be too wide."]}, "run_times": {"this_property": ["r²SCAN+rVV10 single point with band energies, 5 runs (40 atoms, 120 k-points, spin-polarised): from 2.2 min (bands at 24 k-points) to 19 min (bands at 320 k-points) on 16 vCPUs (Intel Xeon), summing to 40 min.", "BoltzTraP2, band interpolation and Boltzmann transport (40 atoms, 10 bands, 181 irreducible k-points): 3 s on 4 vCPUs (Intel Xeon).", "Together these used 11 vCPU-hours."]}}